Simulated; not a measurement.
{"formula": "Fe2OF2", "space_group": "C2/c", "property": "orbital make-up of the electronic states", "method": {"name": "r²SCAN+U (U = 2.5 eV on Fe), with Löwdin's projections of the states", "program": "our DFT code", "known_error": "In our tests on eleven compounds of Cr to Ni, VASP's U, which acts on other orbitals than our DFT code's, gave the d states 1 to 9 points more of the valence edge, in one made the lowest empty state another band's, and moved the d states' centre up by up to 0.4 eV and the anion's p down by up to 0.6 in the five where those were compared, while another choice of orbitals often changes a share by 10 to 60% of itself."}, "notes": ["Our DFT code projects the states on free atoms' orbitals, made orthogonal by Löwdin's method, and our own script averages over energy, so counts and shares are approximate.", "A shell's centre is the mean energy of the middle 80% of its filled states, over all its element's atoms, and its marks are the means around their 10% and 90% points. Its count includes its share of the bonds, so a formally empty shell has one too.", "What a shell has below the lowest energy that is counted, as in the 2s bands of N, O and F, is left out, so its count can be short.", "Energies are from the valence-band top, and states are counted down to −12 eV. A shell may have gaps between its marks, so its centre is a mean and needn't be a level. Weight in a distant band can pull a mark far out, and the centre too.", "The U lowers the filled states of the shell that it acts on and raises the empty ones, so these figures depend on its size.", "The shares of the highest filled and the lowest empty state are means over any states that are degenerate with them. Those within 0.3 eV can differ, since a flatter band nearby can outweigh that state.", "The remaining notes are on the crystal's structure and ground state.", "In our tests on five chlorides and bromides, the gap in r²SCAN with a U was up to 1.5 eV too narrow. We have tested no fluoride, whose gap may be several eV too narrow.", "r²SCAN+U can choose the wrong magnetic order, or give one to a crystal that really has none."], "caution": "Some of these results are doubtful; see the notes after them.", "values": {"filled_shells": {"Fe 3d": {"electrons_per_atom": 6.2, "centre_eV": -3.4, "lower_mark_eV": -6.4, "upper_mark_eV": -0.5}, "O 2p": {"electrons_per_atom": 5.3, "centre_eV": -3.82, "lower_mark_eV": -6.4, "upper_mark_eV": -1.6}, "F 2p": {"electrons_per_atom": 5.7, "centre_eV": -5.87, "lower_mark_eV": -7.2, "upper_mark_eV": -3.6}}, "shares_within_0.3_eV_of_the_valence_band_top_percent": {"Fe 3d": 89, "O 2p": 6, "F 2p": 3, "the rest": 1}, "shares_within_0.3_eV_of_the_conduction_band_bottom_percent": {"Fe 3d": 12, "O 2p": 3, "F 2p": 2, "the rest": 83}, "shares_of_the_highest_filled_state_percent": {"Fe 3d": 89, "O 2p": 7, "F 2p": 3, "the rest": 1}, "shares_of_the_lowest_empty_state_percent": {"Fe 3d": 10, "O 2p": 2, "F 2p": 1, "the rest": 88}}, "structure": {"cell": {"a": 9.315, "b": 5.336, "c": 14.155, "beta": 91.74}, "sites": [["Fe", "8f", 0.0094, 0.0387, 0.3525], ["Fe", "8f", 0.1372, 0.4549, 0.6881], ["Fe", "8f", 0.1521, 0.4996, 0.4793], ["O", "4e", 0, 0.7841, 0.25], ["O", "8f", 0.0145, 0.3676, 0.0902], ["F", "8f", 0.1758, 0.1987, 0.2557], ["F", "8f", 0.1598, 0.1621, 0.5767], ["F", "8f", 0.1914, 0.1335, 0.9208]], "relaxed_in": "r²SCAN+U (U = 2.5 eV on Fe)", "starting_structure": "a calculated one from the Materials Project"}, "ground_state": {"method": "r²SCAN+U", "program": "our DFT code", "energy_above_hull_meV_per_atom": 43, "magnetic_order": "antiferromagnetic"}, "notes_on_the_results": {"notes": ["The rest of the states lies in shells that aren't named, such as most elements' outer s, or in no orbital, as between the atoms. At the conduction-band bottom it is so large that the named shells are a poor description. Most metals' empty p shells aren't projected on, so their neighbours' counts and shares take in part of that weight.", "The remaining notes are on the crystal's structure and ground state.", "The lowest calculated mixture of competing phases rests on the fitted energy of Fe, with which that metal's compounds are usually off by 0.1 eV for each of its atoms, and seldom by over 0.3. Alloys and other metal-rich compounds of Fe are left out in r²SCAN+U, and one of them might lower the mixture.", "The electrons with a U may settle in several states, and this is the lowest that a search found in this cell."]}, "run_times": {"this_property": ["Our DFT code, r²SCAN+U single point with density of states (30 atoms, 108 k-points, 576-point k-mesh for the density of states, spin-polarised): 5.7 min on 16 vCPUs (AMD EPYC)."]}}